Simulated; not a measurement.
{"material": "amorphous Si₈₂P₁₃Al₅ oxide", "family": "silicate glasses and oxynitrides", "design": {"base": "Si", "second": "Al", "second_percent": 5, "third": "P", "third_percent": 13, "fourth": null, "fourth_percent": 0, "nitrogen": 0}, "nominal_atomic_percent": {"Al": 1.64, "O": 67.11, "P": 4.28, "Si": 26.97}, "method": "One cell of this glass, which learned potentials quenched from the melt and DFT then relaxed. One cell's values scatter about the glass's. Springs kept the hot anions from pairing. So fast a quench leaves more disorder than a real glass has, and the composition may really crystallise or unmix. VASP then calculated the cells in r²SCAN+rVV10 at one k-point, without spin. A cell counts as relaxed if no force is over 0.15 eV/Å. A learned potential proposes how the ions follow a strain or a field, and directions in which it slides are pinned. That can leave one cell's modulus a fifth too high. The moduli are Voigt's averages, an upper bound. Neighbours are counted within 1.32 times the cation's usual distance to its three nearest anions, and their means are over the cations. The mean bond length averages each kind of bond's median. The formation energy is from the elements' crystals and molecules, whose runs had their own cutoff and k-meshes, with no correction. The electrons' responses are plain r²SCAN's. The spectrum is of independent electrons on a finer mesh, with the empty bands raised by HSE06's shift. Tauc's line is fitted where α is 30,000 to 200,000 per cm, and no gap is given where it ends well below the cells' lowest transitions. The index is at 633 nm, from ε∞ in a finite field, with that spectrum's dispersion.", "check_against_measurements": {"summary": "Against measurements on dense films and bulk glasses of oxides and oxynitrides, this method's mean error, and its root-mean-square error in a change, were: density 1% low and 5% (45 cases); Young's modulus 18% low and 21% (29 cases); index 1% high and 3% (34 cases); dielectric constant κ 3% low and 37% (76 cases); Tauc gap 13% low and 23% (31 cases, and 1 with no value). Over amorphous materials of all sorts, they were 1% high and 2% for 50 bond lengths, and 1% high and 13% for 53 coordination numbers. No formation energy or thermal conductivity was compared.", "properties": {"density": {"bar": "met", "least_change_taken_as_resolved": "12%"}, "Young's modulus": {"bar": "missed, with an error in a change of 21% (23% among films), against a bar of 11% and 64% for predicting no change", "least_change_taken_as_resolved": "26%"}, "refractive index": {"bar": "missed, with an error in a change of 4.1% among films, against a bar of 3.5% and 19% for predicting no change", "least_change_taken_as_resolved": "7%"}, "dielectric constant κ": {"bar": "missed, with an error in a change of 37% (45% among films), against a bar of 15% and 90% for predicting no change", "least_change_taken_as_resolved": "45%"}, "Tauc gap": {"bar": "missed, with an error in a change of 23%, against a bar of 9% and 39% for predicting no change", "least_change_taken_as_resolved": "26%"}, "mean bond length": {"bar": "missed, with an error in a change of 2.7% among films, against a bar of 2% and 22% for predicting no change", "least_change_taken_as_resolved": "4%"}, "mean coordination number": {"bar": "missed, with an error in a change of 13% (15% among films), against a bar of 10% and 69% for predicting no change", "least_change_taken_as_resolved": "17%"}}}, "atoms_in_the_cell": {"Al": 2, "O": 67, "P": 4, "Si": 27}, "density_g_per_cm3": 2.225, "youngs_modulus_gpa": 53.914, "mean_coordination": 4.0, "mean_bond_length_angstrom": 1.622, "formation_energy_ev_per_atom": -2.882, "static_dielectric_constant": 3.771, "refractive_index": 1.462, "tauc_gap_ev": 7.628, "bulk_modulus_gpa": 31.549, "shear_modulus_gpa": 22.184, "electronic_dielectric_constant": 2.114, "hse06_gap_between_levels_at_gamma_ev": 6.26, "failures": [], "structure_from_the_learned_potential": {"cubic_cell_side_angstrom": 11.456, "positions_angstrom": {"Al": [[3.219, 3.503, 1.255], [6.011, 8.929, 8.814]], "O": [[10.72, 3.712, 0.714], [3.666, 6.174, 10.071], [9.979, 11.35, 3.419], [3.039, 11.116, 0.04], [4.475, 7.044, 0.888], [4.839, 9.274, 3.24], [9.023, 5.463, 1.693], [1.913, 11.07, 5.582], [10.322, 10.321, 0.877], [2.446, 6.08, 2.027], [4.44, 8.132, 5.547], [0.931, 9.977, 10.586], [10.047, 9.783, 9.562], [0.122, 6.992, 9.046], [7.015, 7.663, 3.616], [10.219, 8.145, 7.346], [4.505, 6.636, 3.338], [9.968, 5.686, 10.683], [5.033, 11.327, 1.783], [0.495, 6.344, 6.435], [10.803, 8.006, 11.382], [2.48, 8.241, 3.751], [9.434, 6.959, 3.962], [3.366, 8.705, 10.557], [5.881, 7.854, 10.234], [0.513, 1.566, 1.411], [1.734, 4.821, 8.95], [8.926, 3.175, 8.731], [9.926, 5.42, 7.713], [2.772, 11.22, 8.033], [4.959, 1.314, 8.418], [8.29, 3.67, 11.187], [5.167, 1.121, 10.956], [4.548, 8.312, 8.099], [8.574, 8.805, 5.325], [8.606, 2.036, 4.382], [11.408, 3.146, 8.101], [9.908, 1.655, 10.764], [7.28, 3.954, 5.471], [1.864, 4.016, 6.558], [1.966, 8.86, 1.205], [0.241, 10.376, 7.554], [1.17, 6.087, 11.158], [6.103, 10.581, 9.352], [2.71, 3.987, 11.191], [7.278, 8.74, 7.549], [9.355, 1.789, 1.835], [3.399, 1.649, 6.279], [4.316, 0.226, 4.386], [0.196, 9.429, 3.037], [2.016, 5.45, 4.502], [3.472, 1.858, 1.41], [6.892, 10.661, 5.857], [2.246, 8.831, 6.941], [1.723, 3.689, 2.472], [11.128, 2.281, 3.719], [9.364, 4.351, 4.036], [4.437, 4.651, 1.85], [9.653, 3.271, 6.209], [2.456, 2.307, 8.571], [9.083, 10.405, 7.142], [8.99, 9.068, 2.83], [7.367, 1.449, 9.78], [2.126, 1.612, 3.885], [2.634, 10.667, 2.837], [11.371, 5.634, 2.879], [3.091, 6.371, 6.802]], "P": [[4.024, 6.104, 1.99], [8.583, 3.458, 5.083], [8.353, 8.124, 3.929], [7.806, 9.712, 6.476]], "Si": [[11.244, 6.678, 10.582], [9.981, 3.798, 7.717], [10.251, 10.046, 2.498], [10.53, 2.098, 0.749], [5.926, 0.683, 9.586], [10.902, 6.714, 7.607], [1.448, 5.255, 3.038], [2.352, 9.684, 11.31], [2.926, 0.769, 5.022], [3.6, 7.922, 6.92], [4.105, 8.089, 4.013], [8.575, 2.437, 10.115], [1.042, 2.168, 2.866], [9.435, 4.653, 0.339], [10.862, 9.569, 10.957], [9.742, 1.479, 3.372], [4.412, 7.474, 10.682], [4.273, 10.764, 3.07], [1.783, 10.368, 7.055], [2.348, 5.281, 10.356], [3.459, 1.242, 7.852], [4.173, 0.641, 0.642], [1.881, 5.571, 6.12], [1.777, 9.3, 2.74], [1.526, 3.505, 8.059], [9.759, 5.614, 3.125], [10.299, 9.66, 7.942]]}}, "structure_relaxed_by_dft": {"cubic_cell_side_angstrom": 11.443, "positions_angstrom": {"Al": [[3.217, 3.494, 1.263], [6.015, 8.91, 8.812]], "O": [[10.712, 3.713, 0.722], [3.674, 6.15, 10.073], [9.981, 11.34, 3.418], [3.036, 11.097, 0.031], [4.468, 7.043, 0.9], [4.832, 9.257, 3.223], [9.007, 5.477, 1.676], [1.92, 11.045, 5.573], [10.314, 10.32, 0.876], [2.441, 6.081, 2.026], [4.44, 8.134, 5.548], [0.926, 9.955, 10.563], [10.025, 9.78, 9.545], [0.136, 7.013, 9.032], [6.992, 7.678, 3.603], [10.204, 8.144, 7.327], [4.499, 6.623, 3.34], [9.98, 5.665, 10.652], [5.03, 11.311, 1.77], [0.504, 6.345, 6.422], [10.779, 7.999, 11.372], [2.48, 8.229, 3.756], [9.399, 6.951, 3.962], [3.358, 8.681, 10.538], [5.887, 7.842, 10.236], [0.517, 1.557, 1.408], [1.721, 4.817, 8.948], [8.907, 3.178, 8.713], [9.928, 5.422, 7.706], [2.769, 11.207, 8.029], [4.963, 1.305, 8.402], [8.281, 3.666, 11.173], [5.157, 1.124, 10.936], [4.556, 8.289, 8.101], [8.547, 8.796, 5.319], [8.6, 2.027, 4.389], [11.391, 3.136, 8.098], [9.907, 1.658, 10.741], [7.257, 3.919, 5.485], [1.854, 4.009, 6.553], [1.964, 8.844, 1.202], [0.239, 10.371, 7.54], [1.18, 6.1, 11.151], [6.101, 10.561, 9.354], [2.689, 3.974, 11.193], [7.277, 8.736, 7.543], [9.345, 1.792, 1.83], [3.394, 1.645, 6.275], [4.318, 0.221, 4.379], [0.194, 9.407, 3.036], [2.02, 5.442, 4.492], [3.462, 1.849, 1.413], [6.865, 10.644, 5.854], [2.25, 8.813, 6.953], [1.727, 3.687, 2.471], [11.117, 2.296, 3.709], [9.314, 4.341, 4.017], [4.429, 4.653, 1.841], [9.65, 3.289, 6.189], [2.459, 2.306, 8.569], [9.064, 10.4, 7.119], [8.981, 9.059, 2.835], [7.364, 1.443, 9.767], [2.125, 1.612, 3.885], [2.631, 10.657, 2.83], [11.344, 5.621, 2.884], [3.098, 6.356, 6.794]], "P": [[4.014, 6.101, 1.993], [8.563, 3.449, 5.08], [8.333, 8.121, 3.922], [7.79, 9.705, 6.466]], "Si": [[11.24, 6.68, 10.567], [9.969, 3.799, 7.705], [10.242, 10.034, 2.495], [10.524, 2.097, 0.744], [5.926, 0.68, 9.575], [10.902, 6.719, 7.595], [1.438, 5.252, 3.033], [2.347, 9.665, 11.29], [2.927, 0.764, 5.015], [3.604, 7.903, 6.921], [4.106, 8.079, 4.013], [8.569, 2.436, 10.098], [1.046, 2.166, 2.861], [9.427, 4.654, 0.332], [10.841, 9.562, 10.943], [9.732, 1.481, 3.369], [4.413, 7.458, 10.675], [4.273, 10.751, 3.06], [1.783, 10.35, 7.049], [2.346, 5.27, 10.352], [3.458, 1.24, 7.847], [4.165, 0.639, 0.634], [1.886, 5.561, 6.108], [1.775, 9.284, 2.739], [1.521, 3.499, 8.056], [9.728, 5.607, 3.12], [10.282, 9.659, 7.926]]}}, "run_times": ["melt and quench on the learned potential PET-MAD-S 1.6 (with VASP's single points, to correct its pressure), 6 runs (100 to 101 atoms): 7,460 to 8,152 s each on 4 vCPUs (AMD EPYC).", "r²SCAN+rVV10 relaxation in VASP, 6 runs (100 to 101 atoms): 239 to 977 s each on 16 vCPUs (AMD EPYC, Intel Xeon).", "r²SCAN response to a field in VASP, 4 runs (100 to 101 atoms): 810 to 1,958 s each on 16 vCPUs (AMD EPYC, Intel Xeon).", "r²SCAN+rVV10 force constants in VASP, 4 runs (100 to 101 atoms): 656 to 1,078 s each on 16 vCPUs (AMD EPYC, Intel Xeon).", "r²SCAN+rVV10 elastic constants in VASP, 6 runs (100 to 101 atoms): 662 to 1,208 s each on 16 vCPUs (AMD EPYC, Intel Xeon).", "HSE06 levels in VASP, 4 runs (100 to 101 atoms): 146 to 202 s each on 16 vCPUs (AMD EPYC, Intel Xeon).", "r²SCAN optical spectrum in VASP, 4 runs (100 to 101 atoms): 492 to 904 s each on 16 vCPUs (AMD EPYC, Intel Xeon).", "r²SCAN response to a field in VASP (again, by damped steps, as the Born charges had missed their sum rule), 2 runs (100 to 101 atoms): 2,487 to 3,871 s each on 16 vCPUs (AMD EPYC)."]}